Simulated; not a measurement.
{"formula": "K5AgO2S", "space_group": "P4/mmm", "property": "point defect", "of": {"defect": "N on S's site"}, "method": {"name": "r²SCAN+rVV10 supercell at one k-point, searched from several starting structures in PBEsol, corrected for its size, and set against HSE06's band edges", "program": "VASP 6.6.1, with our DFT code for the band edges and the permittivity, and pydefect 0.10.1 for the correction", "known_error": "Twenty-four acceptors' levels were 0.26 eV from measured ones on average, and mostly too deep; formation energies were 0.5 eV off for Schottky and Frenkel pairs, nearly all in halides, and a like calculation of neutral oxygen vacancies was 0.8 eV off."}, "notes": ["Charges from +1 to −1 were calculated, in a supercell of 54 atoms whose images lie 11.6 Å apart. There, at one mean-value k-point, away from Γ, VASP relaxed eight defect structures with PBEsol, and then, with r²SCAN+rVV10, the best at each charge that the defect held. A relaxation stops, often at its first step in the second functional, once it is predicted to gain under 4 meV more in the first or 8 meV in the second, and that gain is counted. One that runs out of steps may have up to 50 meV left. The size correction (after Kumagai and Oba) uses a static permittivity of 7.2 to 8.4 by axis.", "Each charge's spin was chosen at a k-point that splits degenerate levels, and in PBEsol unless another came close there, so a higher one may be the true one. Only the nearest neighbours are listed, so longer bonds may be left out.", "The remaining notes are on the crystal's structure and ground state.", "r²SCAN+rVV10 puts Cu's and Ag's filled d levels too high, so such a compound's gap is typically 0.6 to 1.1 eV too narrow, and can close."], "caution": "Some of these results are doubtful; see the notes after them.", "values": {"stable_charges": null, "transition_levels": null, "formation_energy_with_fermi_level_at_valence_band_top_eV": null, "formation_energy_with_fermi_level_in_mid_gap_eV": null}, "structure": {"cell": {"a": 5.166, "c": 9.114}, "sites": [["K", "1a", 0, 0, 0], ["K", "4i", 0, 0.5, 0.2394], ["Ag", "1b", 0, 0, 0.5], ["O", "2g", 0, 0, 0.2803], ["S", "1c", 0.5, 0.5, 0]], "relaxed_in": "r²SCAN+rVV10", "starting_structure": "a calculated one from the Open Quantum Materials Database"}, "ground_state": {"method": "r²SCAN+rVV10", "program": "our DFT code", "energy_above_hull_meV_per_atom": 33, "magnetic_order": "none"}, "notes_on_the_results": {"notes": ["The band edges are HSE06's, by our DFT code, 2.9 eV apart. Aligned by the mean electrostatic potential, HSE06's valence-band top lies 0.70 eV below r²SCAN+rVV10's, and its conduction-band bottom 0.47 eV above r²SCAN+rVV10's, whose gap is 1.76 eV with the supercell's settings. Unless it is said below, a deep level stays put while those edges move, so its depth changes by that edge's shift.", "The defect's levels aren't settled, since at a charge of −1 the whole cell rearranged. Started from the same rearrangement, the perfect supercell gains nothing that matters in PBEsol, so the rearrangement is the defect's own, and reaches too far for this cell.", "The study goes on without counting those runs of the defect, so none of the numbers below is settled. That leaves no calculated state at a charge of −1, though one there may be stable. It may lie far lower, so any formation energy below may be far too high, and any charge beyond those that were calculated is a guess. As the Fermi level rises through the gap, the defect's charge goes from +1 to 0. (+1/0) lies 1.07 eV above the valence-band top and 1.86 eV below the conduction-band bottom.", "At a charge of 0, with one unpaired electron and 88% of the atoms' spin on one N, it has 8 K at 3.05 to 3.13 Å, where S had 12 K at 3.38 to 3.65 Å (of which 4 K are now 4.01 to 4.05 Å away). At a charge of +1, with two unpaired electrons and 96% of the atoms' spin on one N, it has 8 K at 3.30 to 3.33 Å, where S had 12 K at 3.38 to 3.65 Å (of which 4 K are now 4.03 to 4.09 Å away).", "Formation energy, not settled: 3.71 eV with the Fermi level in mid-gap (2.64 eV at the valence-band top and 3.71 eV at the conduction-band bottom), under the conditions of growth that favour the defect most, with chemical potentials, counted from the elements at 0 K, of −1.03 eV for N and −2.89 eV for S, in equilibrium with N₂ gas at 1000 K and 1 bar, solid K₂O from the Materials Project, solid K₂S from the Materials Project and solid K₂SO₄ from the Materials Project. These energies put the crystal 33 meV per atom above its competing phases of other formulas, so it is taken as level with them, which narrows the chemical potentials' range or fixes them.", "At a charge of +1 and −1 at least one starting structure didn't settle, or rearranged the whole cell, and is left out.", "These further numbers aren't settled. A state at a charge of −1 isn't counted, since the whole cell rearranged. If it is counted, then by r²SCAN+rVV10's own states, at +1, 0 and −1, (0/−1) lies 0.29 eV below the conduction-band bottom."]}, "run_times": {"this_property": ["Our DFT code, r²SCAN single point, 2 runs (9 atoms): 5 s (75 k-points) and 7 s (150 k-points) on 4 vCPUs.", "Our DFT code, r²SCAN single point with band energies, 3 runs (9 atoms): from 5 s (75 k-points, bands at 22 k-points) to 15 s (75 k-points, bands at 45 k-points) on 4 vCPUs (Intel Xeon), summing to 34 s.", "Our DFT code, HSE06 single point with band energies (9 atoms, 75 k-points, bands at 3 k-points): 51 s on 16 vCPUs (Intel Xeon).", "Our DFT code, r²SCAN DFPT Γ-point phonons, permittivity and Born charges with their ground state (9 atoms, 64 k-points, further k-points of its own for the field's response): 59 s on 4 vCPUs (Intel Xeon Platinum 8488C).", "pydefect, finite-size charge corrections, 8 runs: 2 to 4 s each on 4 vCPUs (AMD EPYC), summing to 22 s.", "Its runs, timed or not, include those on the perfect crystal, and any on an element, but not those behind its hull of competing phases."]}}